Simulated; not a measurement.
{"material": "V(110) on AlF₃(11−20) (rhombohedral trifluoride structure)", "family": "metal films on oxides and halides", "design": {"metal": "V(110)", "substrate": "AlF3(11-20)"}, "interface": "V(110) on AlF₃(11−20) (rhombohedral trifluoride structure)", "metal_structure": "bcc", "model": "A clean film on a clean face, at 0 K. It is strained to a common cell with at least six of its atoms to a layer, and never to a smaller one or a multiple of that, even where the two lattices match, so it usually meets the face at many different sites. The work of adhesion is the work to part them, or twice the metal's surface energy if that is less. The contact angle follows from it by the Young–Dupré equation.", "method": "r²SCAN+rVV10 with PAW at 450 eV, in the DFT code. The learned potential PET-MAD searched for the face's reconstruction and the film's placing, and DFT relaxed the lowest that it found, with the ceramic's lower half held and the film's outer layers rigid. There is no dipole correction. Each material's crystal and surface energy, and an insulator's band edges, were calculated once beforehand, and aren't among this design's timed runs.", "check_against_measurements": {"summary": "The work of adhesion was compared with published wetting, mostly read at second hand (Harding 1970, Ogino 1973, Li 1992, Gladkikh 2015, and others). Nearly all is of liquid drops, whose works were divided by 0.78, the median ratio of the liquids' measured tensions to the calculated surface energies. On 46 pairs, changes were 0.73 J/m² off, against 0.84 for predicting none, but changes of substrate alone were no better than predicting none, and Fe, Co and Ni on silica came out about 1 J/m² too low. So the least change is supported only for a change of metal. A single contact angle, fitted to all pairs, does better, at 0.60. Pairs that reacted in the laboratory were left out, though some are allowed here, such as Ti on MgO. The angle was not scored, and the height and the barrier are unchecked. Three pairs that were found later, on Y₂O₃ and BaTiO₃, were missed by 0.4 to 0.6 J/m², and leave those figures nearly as they are. Only 16 of the listed crystals were compared, so the rest are unchecked, as are films of Sb, Bi and compounds.", "properties": {"work of adhesion": {"bar": "missed, with an error in a change of 0.73 J/m² where at most 0.45 was allowed, and 73% of signs right where 80% were needed", "least_change_taken_as_resolved": "0.8 J/m²"}}, "failed": {"a work of adhesion's change between two substrates": "an error in a change of 0.68 J/m², against a bar of 0.45 and 0.60 for predicting no change"}}, "work_of_adhesion_J_per_m2": 0.98, "work_to_part_J_per_m2": 0.98, "work_to_part_before_sides_relax_J_per_m2": 2.23, "work_to_part_by_PET_MAD_J_per_m2": 0.71, "given_back_as_sides_relax_J_per_m2": {"film": 0.17, "ceramic": 1.08}, "contact_angle_degrees": 132, "metal_surface_energy_J_per_m2": 2.92, "ceramic_surface_energy_mean_of_both_faces_J_per_m2": 1.27, "first_layer_above_highest_ceramic_atom_angstrom": 1.56, "first_layer_to_nearest_ceramic_atom": {"V–F": {"least_angstrom": 1.97, "mean_angstrom": 2.36, "film_atoms": 11, "film_atoms_near_the_least": 8, "near_means_within_angstrom": 0.35}, "V–Al": {"least_angstrom": 2.83, "mean_angstrom": 3.16, "film_atoms": 11, "film_atoms_near_the_least": 6, "near_means_within_angstrom": 0.35}}, "in_the_top_angstrom_of_a_cell_of_the_bare_face": "3 F", "area_angstrom2": 69.3, "film_principal_strains": [0.0334, -0.027], "angle_as_laid_between_film_shortest_in_plane_bond_and_face_shortest_repeat_degrees": 29.7, "k_mesh": [5, 2, 1], "electron_barrier_with_HSE06_edges_eV": 3.3, "ceramic_HSE06_gap_on_its_mesh_eV": 10.71, "barrier_range_over_the_middle_atoms_eV": 0.48, "barrier_definition": "The bulk's HSE06 conduction edge, lined up on the electrostatic potential at the slab's middle atoms, less the slab's r²SCAN+rVV10 Fermi level. The range is the span of those atoms' line-ups. That span is between single sites of a thin, relaxed slab, and isn't the mean's error. In 173 test designs the innermost atoms alone moved the mean by at most about 0.25 eV.", "bulk_HSE06_and_r2SCAN_edges_seconds_on_16_CPUs": 45, "crystals": ["AlF₃ is indexed in R-3c, with a = 4.802 Å, c = 12.491 Å, as DFT relaxed it. It started from the Crystallography Open Database's entry 1000467, which PET-MAD relaxed first."], "structure_relaxed_by_PET_MAD": {"cell_angstrom": [[0.284, 4.994, 0.0], [-13.867, 0.0, 0.0], [0.0, 0.0, 28.466]], "elements": ["F", "F", "F", "F", "F", "F", "Al", "Al", "Al", "Al", "F", "F", "F", "F", "F", "F", "F", "F", "F", "F", "F", "F", "Al", "Al", "Al", "Al", "F", "F", "F", "F", "F", "F", "F", "F", "F", "F", "F", "F", "Al", "Al", "Al", "Al", "F", "F", "F", "F", "F", "F", "F", "F", "F", "F", "F", "F", "Al", "Al", "Al", "Al", "F", "F", "F", "F", "F", "F", "V", "V", "V", "V", "V", "V", "V", "V", "V", "V", "V", "V", "V", "V", "V", "V", "V", "V", "V", "V", "V", "V", "V", "V", "V", "V", "V", "V", "V", "V", "V", "V", "V", "V", "V", "V", "V", "V", "V", "V", "V", "V", "V", "V"], "positions_angstrom": [[-3.936, 0.872, 5.5], [-10.87, 0.872, 5.5], [-6.182, 4.122, 5.5], [-13.116, 4.122, 5.5], [-1.734, 0.0, 6.392], [-8.668, 0.0, 6.392], [-13.571, 4.937, 6.85], [-6.637, 4.937, 6.85], [-3.481, 0.057, 6.85], [-10.415, 0.057, 6.85], [-4.917, 4.994, 7.476], [-11.851, 4.994, 7.476], [-0.208, 1.531, 7.646], [-7.142, 1.531, 7.646], [-2.976, 3.464, 7.646], [-9.909, 3.464, 7.646], [-0.15, 3.963, 8.249], [-7.084, 3.963, 8.249], [-3.035, 1.031, 8.248], [-9.968, 1.031, 8.248], [-5.059, 2.497, 8.707], [-11.992, 2.497, 8.707], [-3.332, 2.525, 9.167], [-10.266, 2.525, 9.167], [-13.719, 2.47, 9.167], [-6.786, 2.47, 9.167], [-1.592, 2.497, 9.636], [-8.526, 2.497, 9.636], [-6.526, 0.996, 10.129], [-13.46, 0.996, 10.129], [-3.591, 3.998, 10.129], [-10.524, 3.998, 10.129], [-3.723, 1.52, 10.652], [-10.655, 1.523, 10.647], [-6.364, 3.471, 10.596], [-13.321, 3.481, 10.635], [-1.456, 4.977, 11.096], [-8.387, 5.019, 11.097], [-13.586, 4.993, 11.558], [-6.651, 4.948, 11.544], [-3.467, 0.003, 11.565], [-10.406, 0.016, 11.587], [-5.204, -0.016, 12.065], [-12.141, 0.03, 12.074], [-0.331, 1.547, 12.458], [-7.218, 1.319, 12.722], [-2.924, 3.486, 12.531], [-9.865, 3.513, 12.579], [-0.109, 4.028, 13.046], [-7.098, 3.846, 12.882], [-3.048, 0.965, 13.076], [-9.989, 1.029, 13.081], [-5.054, 2.438, 13.346], [-12.003, 2.514, 13.422], [-3.376, 2.488, 13.952], [-10.327, 2.505, 14.05], [-13.716, 2.478, 13.913], [-6.723, 2.478, 13.971], [-1.605, 2.616, 14.439], [-8.494, 2.709, 14.485], [-3.649, 4.103, 14.886], [-10.628, 4.168, 14.852], [-6.208, 3.888, 15.087], [-13.498, 0.862, 14.684], [-16.812, 8.141, 16.669], [-15.635, 5.896, 16.808], [-14.131, 8.451, 16.769], [-19.332, 7.625, 16.665], [-18.089, 5.489, 16.475], [-21.978, 7.155, 16.545], [-20.691, 5.101, 16.613], [-24.442, 6.714, 16.865], [-23.058, 9.625, 16.518], [-26.882, 6.262, 16.567], [-25.51, 8.983, 16.552], [-16.087, 9.478, 18.686], [-14.918, 7.188, 18.706], [-13.78, 4.911, 18.69], [-18.628, 9.057, 18.658], [-17.504, 6.753, 18.682], [-21.157, 8.574, 18.631], [-20.026, 6.323, 18.666], [-23.663, 8.142, 18.685], [-22.55, 5.844, 18.69], [-26.228, 7.659, 18.726], [-25.119, 5.349, 18.718], [-16.772, 8.112, 20.861], [-15.64, 5.842, 20.861], [-14.225, 8.566, 20.861], [-19.319, 7.658, 20.861], [-18.187, 5.388, 20.861], [-21.866, 7.204, 20.861], [-20.734, 4.934, 20.861], [-24.413, 6.75, 20.861], [-22.998, 9.474, 20.861], [-26.96, 6.296, 20.861], [-25.545, 9.02, 20.861], [-16.064, 9.474, 22.966], [-14.932, 7.204, 22.966], [-13.801, 4.934, 22.966], [-18.611, 9.02, 22.966], [-17.48, 6.75, 22.966], [-21.158, 8.566, 22.966], [-20.027, 6.296, 22.966], [-23.706, 8.112, 22.966], [-22.574, 5.842, 22.966], [-26.253, 7.658, 22.966], [-25.121, 5.388, 22.966]]}, "structure_relaxed_by_DFT": {"cell_angstrom": [[0.284, 4.994, 0.0], [-13.867, 0.0, 0.0], [0.0, 0.0, 28.466]], "elements": ["F", "F", "F", "F", "F", "F", "Al", "Al", "Al", "Al", "F", "F", "F", "F", "F", "F", "F", "F", "F", "F", "F", "F", "Al", "Al", "Al", "Al", "F", "F", "F", "F", "F", "F", "F", "F", "F", "F", "F", "F", "Al", "Al", "Al", "Al", "F", "F", "F", "F", "F", "F", "F", "F", "F", "F", "F", "F", "Al", "Al", "Al", "Al", "F", "F", "F", "F", "F", "F", "V", "V", "V", "V", "V", "V", "V", "V", "V", "V", "V", "V", "V", "V", "V", "V", "V", "V", "V", "V", "V", "V", "V", "V", "V", "V", "V", "V", "V", "V", "V", "V", "V", "V", "V", "V", "V", "V", "V", "V", "V", "V", "V", "V"], "positions_angstrom": [[-3.936, 0.872, 5.5], [-10.87, 0.872, 5.5], [-6.182, 4.122, 5.5], [-13.116, 4.122, 5.5], [-1.734, 0.0, 6.392], [-8.668, 0.0, 6.392], [-13.571, 4.937, 6.85], [-6.637, 4.937, 6.85], [-3.481, 0.057, 6.85], [-10.415, 0.057, 6.85], [-4.917, 4.994, 7.476], [-11.851, 4.994, 7.476], [-0.208, 1.531, 7.646], [-7.142, 1.531, 7.646], [-2.976, 3.464, 7.646], [-9.909, 3.464, 7.646], [-0.15, 3.963, 8.249], [-7.084, 3.963, 8.249], [-3.035, 1.031, 8.248], [-9.968, 1.031, 8.248], [-5.059, 2.497, 8.707], [-11.992, 2.497, 8.707], [-3.332, 2.525, 9.167], [-10.266, 2.525, 9.167], [-13.719, 2.47, 9.167], [-6.786, 2.47, 9.167], [-1.592, 2.497, 9.636], [-8.526, 2.497, 9.636], [-6.526, 0.996, 10.129], [-13.46, 0.996, 10.129], [-3.591, 3.998, 10.129], [-10.524, 3.998, 10.129], [-3.716, 1.504, 10.629], [-10.651, 1.513, 10.625], [-6.361, 3.485, 10.572], [-13.321, 3.492, 10.615], [-1.455, 4.966, 11.099], [-8.384, 5.014, 11.078], [-13.581, 4.993, 11.577], [-6.654, 4.953, 11.554], [-3.466, -0.008, 11.58], [-10.396, 0.022, 11.604], [-5.209, -0.007, 12.044], [-12.13, 0.028, 12.057], [-0.298, 1.539, 12.451], [-7.231, 1.322, 12.718], [-2.972, 3.463, 12.512], [-9.86, 3.522, 12.566], [-0.088, 4.01, 13.033], [-7.072, 3.827, 12.853], [-3.059, 0.944, 13.06], [-9.964, 1.047, 13.058], [-5.063, 2.394, 13.395], [-11.992, 2.491, 13.376], [-3.367, 2.462, 13.971], [-10.331, 2.527, 14.059], [-13.686, 2.47, 13.938], [-6.747, 2.48, 13.99], [-1.596, 2.576, 14.352], [-8.496, 2.807, 14.489], [-3.65, 4.045, 14.896], [-10.675, 4.2, 14.83], [-6.23, 3.886, 15.088], [-13.51, 0.847, 14.695], [-16.837, 8.128, 16.715], [-15.657, 5.927, 16.809], [-14.154, 8.498, 16.795], [-19.349, 7.626, 16.678], [-18.058, 5.528, 16.541], [-22.008, 7.143, 16.542], [-20.759, 5.129, 16.623], [-24.448, 6.71, 16.813], [-23.064, 9.621, 16.523], [-26.89, 6.351, 16.584], [-25.565, 8.872, 16.541], [-16.096, 9.505, 18.713], [-14.942, 7.196, 18.687], [-13.772, 4.928, 18.686], [-18.66, 9.073, 18.67], [-17.532, 6.779, 18.704], [-21.207, 8.577, 18.644], [-20.068, 6.346, 18.67], [-23.704, 8.136, 18.7], [-22.588, 5.836, 18.711], [-26.239, 7.668, 18.74], [-25.133, 5.364, 18.722], [-16.794, 8.125, 20.797], [-15.662, 5.855, 20.797], [-14.247, 8.579, 20.797], [-19.341, 7.671, 20.797], [-18.21, 5.401, 20.797], [-21.888, 7.217, 20.797], [-20.757, 4.947, 20.797], [-24.436, 6.763, 20.797], [-23.02, 9.487, 20.797], [-26.983, 6.309, 20.797], [-25.567, 9.033, 20.797], [-16.087, 9.487, 22.901], [-14.955, 7.217, 22.901], [-13.823, 4.947, 22.901], [-18.634, 9.033, 22.901], [-17.502, 6.763, 22.901], [-21.181, 8.579, 22.901], [-20.049, 6.309, 22.901], [-23.728, 8.125, 22.901], [-22.596, 5.855, 22.901], [-26.275, 7.671, 22.901], [-25.144, 5.401, 22.901]]}, "run_times": ["search of a film's placings with PET-MAD (108 atoms): 114 s on 16 vCPUs (AMD EPYC).", "r²SCAN+rVV10 relaxation of a slab, 5 runs (44 to 108 atoms): 46 to 459 s each on 16 vCPUs (AMD EPYC, Intel Xeon).", "r²SCAN+rVV10 levels of a slab (108 atoms): 68 s on 16 vCPUs (AMD EPYC)."]}